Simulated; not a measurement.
{"formula": "La2Pd2O7", "space_group": "Fd-3m", "property": "lattice thermal conductivity", "of": {"temperature_K": 300}, "method": {"name": "the phonons' Boltzmann equation with three-phonon, four-phonon and isotope scattering, and wave-like tunnelling between branches, on forces from r²SCAN", "program": "The DFT code, phono3py 4.13 and FourPhonon 1.3, with our own scripts for the force constants", "known_error": "In our test of r²SCAN near 300 K on 44 crystals that are bonded in three dimensions, it lay typically 13% above single crystals' measured values and 50% above polycrystals', and one in ten was off by a factor of 2."}, "notes": ["The crystal is taken as perfectly ordered, and any mixing of its elements on one kind of site, as in a solid solution, would usually lower the conductivity, and greatly if their masses differ widely.", "The conductivity is a mean over directions, for the perfect lattice as it is at 0 K, whether or not that survives to this temperature.", "The force constants were fitted to the forces in 32 randomly displaced supercells, with Born charges found by perturbation theory with r²SCAN.", "The strongest bonds set the cubic forces' share, which says little of a loosely held atom.", "The carriers' medians are weighted by the heat that each mode carries, and that of the free path needn't be the product of the other two. These medians follow whichever modes still carry the heat, so more scattering can raise them.", "Branches are counted from the lowest at each wavevector.", "The phonons' mesh has 343 wavevectors, and a listed mode's share of the heat is that of all its equivalent wavevectors together. The modes nearest Γ also stand for the longer waves that the mesh misses, so their shares, and those of the lowest frequencies, depend on the mesh.", "Tunnelling between branches is in the conductivity, and is left out of the shares of the heat and of the medians.", "Wavevectors q are in the reciprocal axes of the conventional cell."], "caution": "The crystal's structure or ground state is in some doubt; see the notes after the results.", "structure": {"origin_choice": 2, "cell": {"a": 10.509}, "sites": [["La", "16c", 0, 0, 0], ["Pd", "16d", 0.5, 0.5, 0.5], ["O", "8a", 0.125, 0.125, 0.125], ["O", "48f", 0.42, 0.125, 0.125]], "relaxed_in": "r²SCAN", "starting_structure": "a calculated one from the Alexandria database"}, "values": {"conductivity_W_per_m_K": 8.5, "isotopically_pure_conductivity_W_per_m_K": 8.6, "conductivity_in_100_nm_grains_W_per_m_K": 5.1, "frequency_below_which_heat_is_carried_in_100_nm_grains_cm-1": {"50%": 91, "90%": 248}, "percent_of_heat_by_the_lowest_three_branches_in_100_nm_grains": 39, "lattice_thermal_diffusivity_mm2_per_s": 3.4, "isochoric_heat_capacity_MJ_per_m3_K": 2.48, "heat_carriers": {"median_free_path_nm": 91, "median_speed_km_per_s": 3.0, "median_lifetime_ps": 18, "percent_of_heat_capacity_that_carries_half_the_heat": 0.63}, "frequency_below_which_heat_is_carried_cm-1": {"50%": 62, "90%": 197}, "percent_of_heat_by_frequency_cm-1": {"0 to 50": 35, "50 to 100": 39, "100 to 150": 9, "150 to 200": 7, "200 to 250": 4, "250 to 300": 2, "over 300": 3}, "percent_of_heat_by_branch": {"1": 22, "2": 17, "3": 14, "4": 2, "5": 2, "6": 16, "7 to 66": 26}, "modes_that_carry_the_most_heat": [{"branch": 6, "at": "q = (3/7, 1/7, 1/7)", "equivalent_wavevectors": 24, "frequency_cm-1": 91, "speed_km_per_s": 5.5, "lifetime_ps": 18, "percent_of_heat": 8.6}, {"branch": 1, "at": "q = (1/7, 1/7, 1/7)", "equivalent_wavevectors": 8, "frequency_cm-1": 25, "speed_km_per_s": 3.0, "lifetime_ps": 98, "percent_of_heat": 6.7}, {"branch": 2, "at": "q = (1/7, 1/7, 1/7)", "equivalent_wavevectors": 8, "frequency_cm-1": 25, "speed_km_per_s": 3.0, "lifetime_ps": 98, "percent_of_heat": 6.7}, {"branch": 6, "at": "q = (2/7, 2/7, 0)", "equivalent_wavevectors": 12, "frequency_cm-1": 81, "speed_km_per_s": 5.8, "lifetime_ps": 19, "percent_of_heat": 5.5}, {"branch": 3, "at": "q = (2/7, 0, 0)", "equivalent_wavevectors": 6, "frequency_cm-1": 55, "speed_km_per_s": 5.9, "lifetime_ps": 28, "percent_of_heat": 5.1}, {"branch": 3, "at": "q = (1/7, 1/7, 1/7)", "equivalent_wavevectors": 8, "frequency_cm-1": 51, "speed_km_per_s": 6.4, "lifetime_ps": 15, "percent_of_heat": 4.5}, {"branch": 1, "at": "q = (3/7, 1/7, 1/7)", "equivalent_wavevectors": 24, "frequency_cm-1": 47, "speed_km_per_s": 2.9, "lifetime_ps": 32, "percent_of_heat": 4.3}, {"branch": 1, "at": "q = (2/7, 2/7, 0)", "equivalent_wavevectors": 12, "frequency_cm-1": 37, "speed_km_per_s": 2.6, "lifetime_ps": 71, "percent_of_heat": 4.2}], "heat_capacity_weighted_anharmonic_linewidth_percent_of_frequency": 1.6, "cubic_forces_at_classical_thermal_displacements_percent_of_harmonic": 14, "four_phonon_percent_of_heat_carrying_phonons_scattering": 13, "tunnelling_percent_of_conductivity": 6}, "ground_state": {"method": "r²SCAN", "program": "dft", "energy_above_hull_meV_per_atom": 0, "magnetic_order": "none"}, "notes_on_the_results": {"notes": ["The conductivity would be 23% higher without four-phonon scattering, and unchanged in the relaxation-time approximation.", "Our own correction for the longest sound waves, which phono3py's mesh samples poorly, gives 15% of the conductivity.", "The grains' walls are taken to scatter every phonon. The conductivity in grains includes 0.48 W/(m K) of tunnelling, which was calculated again with the walls' scattering added to the modes' widths.", "Tunnelling isn't calculated again for the mean values without four-phonon scattering and with one isotope of each element, but is held at 0.50 W/(m K).", "By the fitted force constants, the lowest optical mode at Γ is 52 cm⁻¹, with 96% of its kinetic energy on La; and the lowest mode of the waves that double the cell, at L, is 54 cm⁻¹, moving the atoms mostly across the wavevector, with 97% of its kinetic energy on La. A mode can be low because its atoms are heavy, so these shares needn't show which atom is held most loosely.", "A separate calculation of its harmonic spectrum, by frozen waves, found no imaginary mode at its own wavevectors.", "The remaining notes are on the crystal's structure and ground state.", "In our tests on compounds of Rh, Ir, Pd, Pt or Au with oxygen or a halogen, so narrow a gap in r²SCAN was typically 45 to 65% narrower than HSE06's, which may itself be too wide."]}, "run_times": {"this_property": ["Drawing of randomly displaced supercells: 2 s on 4 vCPUs (AMD EPYC).", "r²SCAN single point, 36 runs: from 17 s (66 atoms, 9 k-points) to 77 s (110 atoms, 12 k-points) on 16 vCPUs, summing to 22 min.", "r²SCAN DFPT permittivity and Born charges with their ground state (22 atoms, 5×5×5 k-mesh, further k-points of its own for the field's response): 22 s on 16 vCPUs (AMD EPYC).", "phono3py and FourPhonon, phonon Boltzmann transport with three-phonon scattering and randomly sampled four-phonon processes, after a fit of force constants to given forces (22 atoms, 343 three-phonon q-points): 1.8 min on 16 vCPUs (AMD EPYC).", "Together these used 6.5 vCPU-hours."]}}